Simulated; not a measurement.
{"formula": "Ca2CrF6", "space_group": "P4_2/mnm", "property": "band gap and magnetic moments under pressure", "method": {"name": "r²SCAN+U (U = 1 eV on Cr), from cells of slightly less and more volume with the shape and atoms relaxed, at 0 K", "program": "dft", "known_error": "In our tests of r²SCAN on nine mostly stiff crystals without moments, the gap's dE/d ln V was on average 1.0 eV from the measured one and its dE/dP 7 meV per GPa, though a soft crystal's error per GPa can be many times that, and those tests say nothing of a magnet's slopes."}, "notes": ["The remaining notes are on the crystal's structure and ground state.", "In our tests on five chlorides and bromides, the gap in r²SCAN with a U was up to 1.5 eV too narrow. We have tested no fluoride, whose gap may be several eV too narrow.", "r²SCAN+U can choose the wrong magnetic order, or give one to a crystal that really has none."], "caution": "Some of these results are doubtful; see the notes after them.", "values": {"gap_slope_with_pressure_meV_per_GPa": -4.3, "gap_slope_with_log_volume_eV": 0.34, "least_direct_gap_slope_with_log_volume_eV": 0.34, "log_moment_slope_with_log_volume": 0.01, "hydrostatic_bulk_modulus_GPa": 79.4}, "structure": {"cell": {"a": 4.987, "c": 10.617}, "sites": [["Ca", "4e", 0, 0, 0.3344], ["Cr", "2a", 0, 0, 0], ["F", "4f", 0.285, 0.285, 0], ["F", "8j", 0.3125, 0.3125, 0.3369]], "relaxed_in": "r²SCAN+U (U = 1 eV on Cr)", "starting_structure": "a calculated one from the Alexandria database"}, "ground_state": {"method": "r²SCAN+U", "program": "dft", "energy_above_hull_meV_per_atom": 98, "band_gap_eV": 1.82, "magnetic_order": "ferromagnetic", "kind_of_order_is_decided_in_this_method": false}, "notes_on_the_results": {"notes": ["With 2% less and more volume (steps of 0.02 in ln V), and the shape and atoms relaxed, in the same magnetic order, the pressure changes by +1.66 and −1.52 GPa, which is a bulk modulus of 79.4 GPa. Each 1% of volume changes a by 0.41% and c by 0.18%.", "The r²SCAN+U gap changes by −7 meV when squeezed and by +7 meV when stretched, so dE/d ln V is 0.34 eV and dE/dP is −4.3 meV per GPa.", "The gap stays direct, so the least direct gap has nearly the same slope.", "The integral of the spin density's size, which is 0.45 μB per atom, changes by −0.02% when squeezed and by +0.02% when stretched, so d ln m/d ln V is 0.01. The net moment doesn't change.", "A small strain leads to a lower energy, so the structure may be unstable, and these results are for it with its symmetry kept.", "A slope of under 1 eV in the volume is within the method's error, so even its sign is unsure.", "The remaining notes are on the crystal's structure and ground state.", "The magnetic order is undecided, since the lowest states are too close to rank with confidence.", "The gap depends on the order: in r²SCAN+U and on the same k-points, another state, with opposed spins and no net moment, has a gap that is 0.06 eV wider."]}, "run_times": {"this_property": ["r²SCAN+U relaxation in a fixed cell, 5 runs (18 atoms, 144 k-points, spin-polarised): from 12 s (1 step) to 21 s (4 steps) on 16 vCPUs (AMD EPYC), summing to 77 s.", "r²SCAN+U single point with band energies, 3 runs (18 atoms, 144 k-points, spin-polarised): from 8 s to 11 s (both of those: bands at 15 k-points) on 16 vCPUs (AMD EPYC), summing to 29 s.", "Together these used 28 vCPU-minutes."]}}